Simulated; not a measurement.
{"formula": "BiGaTe", "space_group": "Cm", "property": "band gap", "method": {"name": "HSE06, without phonons or spin–orbit coupling, but for the values that name the coupling", "program": "dft", "known_error": "In our tests on 56 compounds of Tl, Pb or Bi, HSE06 without spin–orbit coupling missed the measured gap by 0.5 eV on average, and was usually too wide."}, "notes": ["HSE06's band edges were sought on its k-mesh, at points where the ground state's bands lie at or near their edges, and where its own levels pointed to a narrower gap. So a place that symmetry doesn't fix is usually taken from those bands, and is only rough.", "The change that spin–orbit coupling makes to the gap is from HSE06 made self-consistent with it.", "The gap with the coupling is the one to compare with measurement.", "In our tests on 16 gaps under 4 eV, HSE06 with the coupling was 0.2 eV narrower than measured on average, and it can be 1 eV narrower in an ionic crystal.", "Coordinates of k are in the reciprocal axes of the conventional cell."], "caution": "Some of these results are doubtful; see the notes after them.", "values": {"band_gap_eV": 0.59, "gap_type": "indirect", "valence_top_at": "near k = (0, 0.18, 0)", "conduction_bottom_at": "near k = (0.89, 0.37, −0.44)", "least_direct_gap_eV": 0.84, "least_direct_gap_at": "near k = (0.69, 0, −0.11)", "band_gap_with_spin_orbit_eV": 0.08, "least_direct_gap_with_spin_orbit_eV": 0.35}, "structure": {"cell": {"a": 12.845, "b": 4.24, "c": 7.485, "beta": 114.08}, "sites": [["Bi", "2a", 0, 0, 0], ["Bi", "2a", 0.3316, 0, 0.7766], ["Ga", "2a", 0.103, 0, 0.7369], ["Ga", "2a", 0.3358, 0, 0.4128], ["Te", "2a", 0.5561, 0, 0.489], ["Te", "2a", 0.7542, 0, 0.1849]], "relaxed_in": "r²SCAN+rVV10", "starting_structure": "a calculated one from the Alexandria database"}, "ground_state": {"method": "r²SCAN+rVV10", "program": "dft", "energy_above_hull_meV_per_atom": 85, "band_gap_eV": 0.35, "band_gap_with_spin_orbit_eV": 0.0, "magnetic_order": "none"}, "notes_on_the_results": {"notes": ["In so narrow a gap the coupling may have inverted the bands, which this calculation doesn't check.", "The remaining notes are on the crystal's structure and ground state.", "Spin–orbit coupling takes the ground state's density of states at the Fermi level from 0.00 to 0.03 per eV per atom."]}, "run_times": {"this_property": ["HSE06 single point with band energies, 2 runs (6 atoms, bands at 9 k-points): 19 s (60 k-points) and 53 s (100 k-points) on 16 vCPUs.", "HSE06+SOC single point with band energies, 6 runs (6 atoms, 60 k-points): from 2.0 min (bands at 3 k-points) to 5.2 min (bands at 17 k-points) on 16 vCPUs, summing to 24 min.", "Together these used 6.7 vCPU-hours."]}}